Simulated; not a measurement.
{"formula": "ScNbFe", "space_group": "Amm2", "property": "magnetocrystalline anisotropy and orbital moments", "method": {"name": "r²SCAN with spin–orbit coupling, in the projected form, by second variation, summed by tetrahedra, without the spins' canting", "program": "dft", "known_error": "On 20 ferromagnetic metals in our tests, given their measured structures and orders, it had the measured easy direction for 16 and the anisotropy constant within a factor of two for 10, but another order can reverse its sign. r²SCAN has no unique form for spins that can tilt. On 60 random magnets with small cells, in the DFT code but with smearing, older PAW data and coarser k-meshes, the spin–orbit part in its multicollinear form, which we trust less, differed from the projected form's by a median of 21%, and had the other sign for 6."}, "notes": ["The anisotropy is for 0 K, and includes the dipolar energy. We haven't tested the orbital moments against measurements.", "An element's sites are numbered as they come in the structure.", "The remaining notes are on the crystal's structure and ground state.", "r²SCAN puts the magnetic metals Cr, Fe and Co too low in energy beside many of their compounds, so one that has been made can seem unstable, most of all where that element is among its competing phases.", "r²SCAN can give a metal moments that are too large, or that the real one lacks, and can choose the wrong order."], "caution": "Some of these results are doubtful; see the notes after them.", "structure": {"cell": {"a": 8.519, "b": 5.367, "c": 9.151}, "sites": [["Sc", "4c", 0.1996, 0, 0], ["Sc", "4c", 0.3252, 0, 0.3285], ["Nb", "4c", 0.2659, 0, 0.6589], ["Nb", "4d", 0, 0.2436, 0.2633], ["Fe", "2a", 0, 0, 0.506], ["Fe", "2b", 0.5, 0, 0.8399], ["Fe", "4e", 0.5, 0.2301, 0.0705]], "relaxed_in": "r²SCAN", "starting_structure": "a calculated one from the Alexandria database"}, "values": {"anisotropy_constant_MJ_per_m3": 0.04, "anisotropy_energy_meV_per_magnetic_atom": 0.013, "easy_axis": "a", "hard_axis": "b", "direction_is_clear_of_the_k_point_error": false, "spin_magnetisation_T": 0.25, "orbital_moments_μB": {"spins along a": {"Sc1": 0.003, "Sc2": -0.003, "Nb1": 0.005, "Nb2": -0.008, "Fe1": 0.039, "Fe2": 0.048, "Fe3": 0.049}, "spins along c": {"Sc1": -0.003, "Sc2": -0.002, "Nb1": -0.009, "Nb2": -0.001, "Fe1": 0.043, "Fe2": 0.041, "Fe3": 0.04}}}, "ground_state": {"method": "r²SCAN", "program": "dft", "energy_above_hull_meV_per_atom": 144, "magnetic_order": "ferromagnetic", "kind_of_order_is_decided_in_this_method": false}, "notes_on_the_results": {"notes": ["Spin–orbit coupling is added to the collinear state by second variation. In r²SCAN the spin moments within atomic spheres are Sc1 −0.28, Sc2 −0.39, Nb1 −0.47, Nb2 −0.18, Fe1 2.08, Fe2 2.38, Fe3 2.40 μB. The magnetic atoms are taken to be those of Fe1, Fe2 and Fe3.", "The easiest direction comes out as a. Spins along c cost 0.0130 meV per magnetic atom more, and along b, the hardest, 0.0447. The barrier between the first two is K = 0.040 MJ/m³, to within about 0.048 from the k-points and how they are summed. K is too near its error, so which direction is easier isn't settled.", "In meV per magnetic atom, the energy along c less that along a is made of +0.065 from spin–orbit coupling in second variation with smearing, −0.001 from removing the smearing and −0.051 from the dipolar fields between the atoms (without a sample's shape). Half the change in each element's spin–orbit energy is Sc +0.014, Nb −0.099, Fe +0.148. That splits what two elements cause together equally between them, and would add up to the first part if second order were exact.", "Orbital moments are means over a site's atoms, projected on orthogonalised (Löwdin) atomic orbitals, in second variation, and positive where parallel to the atom's spin.", "The anisotropy field 2|K|/M would be 0.398 T and the hardness 0.89, but no field, magnetic hardness or energy product is given as a value, since K's sign isn't settled.", "The dipolar part is summed over the spin density of the run without spin–orbit coupling. It leaves out each atom's field on itself, taking an atom to be all the points that lie nearest to it. With touching spheres as the atoms, it would be −0.054 meV per magnetic atom, in place of −0.051.", "In its projected form, r²SCAN sees the spin density only along the direction that is being tested, so a tilt of the spins away from that direction has no exchange field. Symmetry lets the spins cant when they lie along some of these directions. The projected form leaves out the energy of that canting, which can exceed the whole anisotropy, and reverse its sign.", "The finest k-mesh has 1,440 points. The directions' energies are summed on it by tetrahedra, which have no smearing but converge more slowly with the k-mesh. The density, the spin and orbital moments and the elements' shares have a Gaussian smearing of 0.1 eV. The PAW data and the cutoff, of 561 eV, are the defaults of the DFT code.", "The remaining notes are on the crystal's structure and ground state.", "The magnetic order is undecided, since the lowest states are too close to rank with confidence."]}, "run_times": {"this_property": ["r²SCAN single point (12 atoms, 180 k-points, spin-polarised): 2.4 min on 4 vCPUs (Intel Xeon).", "NumPy and SciPy, dipolar sum over the spin density: 14 s on 4 vCPUs (Intel Xeon).", "r²SCAN single point with force-theorem magnetic anisotropy, continued from the converged state (12 atoms, 180 k-points, 1,440-point k-mesh for the non-self-consistent bands, spin-polarised): 22 min on 4 vCPUs (Intel Xeon).", "Together these used 98 vCPU-minutes."]}}